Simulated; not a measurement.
{"formula": "RbAlSiO4", "space_group": "Pna2_1", "property": "Raman spectrum", "method": {"name": "harmonic modes at Γ, from force constants, Born charges and Raman tensors by perturbation theory in r²SCAN, with Placzek's formula for a powder's areas at 532 nm and 300 K, off resonance", "program": "The DFT code, with our own scripts for the modes, their symmetries and their areas", "known_error": "In our tests on 40 insulators, half of 110 measured Raman lines were met within 1.4%, and nine in ten within 7%; the line of largest area was the one that is measured strongest in 8 of 10 crystals (whose spectra we took from memory), and no efficiency was set against a measured one."}, "notes": ["Strongest means of largest area. Widths aren't calculated, and a narrow line may stand taller.", "Only a few kinds of bond are examined in naming a mode's motion, so it may also stretch others.", "Stability away from Γ wasn't calculated.", "The remaining notes are on the crystal's structure and ground state.", "The gap in r²SCAN is typically 20 to 30% too narrow, by our tests."], "caution": "Some of these results are doubtful; see the notes after them.", "values": {"lines_allowed_by_symmetry": 81, "strongest_line_cm-1": 265, "strongest_line_percent_of_area": 26, "strongest_line_efficiency_1e-9_per_cm_per_sr": 13, "total_efficiency_1e-9_per_cm_per_sr": 50, "lines": [{"frequency_cm-1": 29, "symmetry": "A2", "area_percent_of_strongest": null, "kinetic_energy_and_motion": "O 59%, Rb 37%"}, {"frequency_cm-1": 49, "symmetry": "B1", "area_percent_of_strongest": null, "kinetic_energy_and_motion": "Rb 99%"}, {"frequency_cm-1": 50, "symmetry": "A1", "area_percent_of_strongest": null, "kinetic_energy_and_motion": "O 60%"}, {"frequency_cm-1": 51, "symmetry": "B2", "area_percent_of_strongest": 13, "kinetic_energy_and_motion": "Rb 84%"}, {"frequency_cm-1": 54, "symmetry": "A1", "area_percent_of_strongest": 28, "kinetic_energy_and_motion": "Rb 77%, O 15%"}, {"frequency_cm-1": 66, "symmetry": "A2", "area_percent_of_strongest": "<1", "kinetic_energy_and_motion": "Rb 66%, O 31%"}, {"frequency_cm-1": 72, "symmetry": "A1", "area_percent_of_strongest": "<1", "kinetic_energy_and_motion": "Rb 100%"}, {"frequency_cm-1": 74, "symmetry": "B1", "area_percent_of_strongest": 2, "kinetic_energy_and_motion": "Rb 42%, O 40%"}, {"frequency_cm-1": 77, "symmetry": "B1", "area_percent_of_strongest": "<1", "kinetic_energy_and_motion": "Rb 96%"}, {"frequency_cm-1": 78, "symmetry": "A2", "area_percent_of_strongest": 2, "kinetic_energy_and_motion": "Rb 49%, O 36%"}, {"frequency_cm-1": 82, "symmetry": "A2", "area_percent_of_strongest": 11, "kinetic_energy_and_motion": "Rb 89%"}, {"frequency_cm-1": 84, "symmetry": "B2", "area_percent_of_strongest": "<1", "kinetic_energy_and_motion": "Rb 62%, O 25%"}, {"frequency_cm-1": 89, "symmetry": "B2", "area_percent_of_strongest": "<1", "kinetic_energy_and_motion": "Rb 67%, O 24%"}, {"frequency_cm-1": 93, "symmetry": "A2", "area_percent_of_strongest": "<1", "kinetic_energy_and_motion": "Rb 58%, O 27%"}, {"frequency_cm-1": 95, "symmetry": "A1", "area_percent_of_strongest": 2, "kinetic_energy_and_motion": "Rb 68%, O 19%"}, {"frequency_cm-1": 103, "symmetry": "B2", "area_percent_of_strongest": 4, "kinetic_energy_and_motion": "O 60%, Rb 24%"}, {"frequency_cm-1": 111, "symmetry": "B2", "area_percent_of_strongest": "<1", "kinetic_energy_and_motion": "O 68%"}, {"frequency_cm-1": 128, "symmetry": "B1", "area_percent_of_strongest": 2, "kinetic_energy_and_motion": "O 60%, Rb 18%"}, {"frequency_cm-1": 147, "symmetry": "B1", "area_percent_of_strongest": "<1", "kinetic_energy_and_motion": "O 88%"}, {"frequency_cm-1": 166, "symmetry": "B2", "area_percent_of_strongest": 2, "kinetic_energy_and_motion": "O 78%"}, {"frequency_cm-1": 167, "symmetry": "B2", "area_percent_of_strongest": "<1", "kinetic_energy_and_motion": "O 64%, Al 18%"}, {"frequency_cm-1": 176, "symmetry": "A1", "area_percent_of_strongest": 18, "kinetic_energy_and_motion": "O 94%"}, {"frequency_cm-1": 192, "symmetry": "A1", "area_percent_of_strongest": 3, "kinetic_energy_and_motion": "O 56%, Si 23%, Al 21%"}, {"frequency_cm-1": 201, "symmetry": "A2", "area_percent_of_strongest": "<1", "kinetic_energy_and_motion": "O 92%"}, {"frequency_cm-1": 214, "symmetry": "B1", "area_percent_of_strongest": 3, "kinetic_energy_and_motion": "O 81%"}, {"frequency_cm-1": 217, "symmetry": "B2", "area_percent_of_strongest": "<1", "kinetic_energy_and_motion": "O 95%"}, {"frequency_cm-1": 226, "symmetry": "A1", "area_percent_of_strongest": "<1", "kinetic_energy_and_motion": "O 94%"}, {"frequency_cm-1": 249, "symmetry": "A2", "area_percent_of_strongest": 2, "kinetic_energy_and_motion": "O 70%, Si 24%"}, {"frequency_cm-1": 265, "symmetry": "B1", "area_percent_of_strongest": 29, "kinetic_energy_and_motion": "O 85%"}, {"frequency_cm-1": 265, "symmetry": "A1", "area_percent_of_strongest": 100, "kinetic_energy_and_motion": "O 92%"}, {"frequency_cm-1": 281, "symmetry": "A2", "area_percent_of_strongest": 1, "kinetic_energy_and_motion": "O 79%"}, {"frequency_cm-1": 293, "symmetry": "B1", "area_percent_of_strongest": 2, "kinetic_energy_and_motion": "O 69%, Al 17%"}, {"frequency_cm-1": 303, "symmetry": "A2", "area_percent_of_strongest": 1, "kinetic_energy_and_motion": "O 62%, Si 19%, Al 19%"}, {"frequency_cm-1": 326, "symmetry": "B1", "area_percent_of_strongest": 1, "kinetic_energy_and_motion": "O 83%"}, {"frequency_cm-1": 336, "symmetry": "A2", "area_percent_of_strongest": "<1", "kinetic_energy_and_motion": "O 74%, Al 25%"}, {"frequency_cm-1": 340, "symmetry": "A1", "area_percent_of_strongest": 2, "kinetic_energy_and_motion": "O 86%"}, {"frequency_cm-1": 358, "symmetry": "A2", "area_percent_of_strongest": "<1", "kinetic_energy_and_motion": "O 58%, Al 38%"}, {"frequency_cm-1": 363, "symmetry": "B2", "area_percent_of_strongest": "<1", "kinetic_energy_and_motion": "O 93%"}, {"frequency_cm-1": 369, "symmetry": "B1", "area_percent_of_strongest": 2, "kinetic_energy_and_motion": "O 73%, Al 22%"}, {"frequency_cm-1": 379, "symmetry": "A1", "area_percent_of_strongest": 6, "kinetic_energy_and_motion": "O 62%, Al 25%"}, {"frequency_cm-1": 383, "symmetry": "A1", "area_percent_of_strongest": 66, "kinetic_energy_and_motion": "O 72%, Al 25%"}, {"frequency_cm-1": 385, "symmetry": "A2", "area_percent_of_strongest": 1, "kinetic_energy_and_motion": "O 78%, Si 22%"}, {"frequency_cm-1": 386, "symmetry": "B1", "area_percent_of_strongest": 16, "kinetic_energy_and_motion": "O 53%, Al 35%"}, {"frequency_cm-1": 396, "symmetry": "B2", "area_percent_of_strongest": 6, "kinetic_energy_and_motion": "O 74%, Al 23%"}, {"frequency_cm-1": 434, "symmetry": "A2", "area_percent_of_strongest": 3, "kinetic_energy_and_motion": "O 83%"}, {"frequency_cm-1": 435, "symmetry": "B2", "area_percent_of_strongest": 4, "kinetic_energy_and_motion": "O 65%, Al 21%"}, {"frequency_cm-1": 445, "symmetry": "A1", "area_percent_of_strongest": 7, "kinetic_energy_and_motion": "O 64%, Al 21%, Si 15%"}, {"frequency_cm-1": 447, "symmetry": "B1", "area_percent_of_strongest": "<1", "kinetic_energy_and_motion": "O 89%"}, {"frequency_cm-1": 450, "symmetry": "A2", "area_percent_of_strongest": "<1", "kinetic_energy_and_motion": "O 42%, Al 42%, Si 16%"}, {"frequency_cm-1": 450, "symmetry": "A1", "area_percent_of_strongest": 2, "kinetic_energy_and_motion": "O 69%, Si 17%"}, {"frequency_cm-1": 471, "symmetry": "B2", "area_percent_of_strongest": "<1", "kinetic_energy_and_motion": "O 76%"}, {"frequency_cm-1": 540, "symmetry": "B2", "area_percent_of_strongest": "<1", "kinetic_energy_and_motion": "O 49%, Al 46%"}, {"frequency_cm-1": 549, "symmetry": "B1", "area_percent_of_strongest": "<1", "kinetic_energy_and_motion": "Al 56%, O 30%"}, {"frequency_cm-1": 600, "symmetry": "B2", "area_percent_of_strongest": "<1", "kinetic_energy_and_motion": "Si 50%, O 32%, Al 18%"}, {"frequency_cm-1": 609, "symmetry": "B1", "area_percent_of_strongest": "<1", "kinetic_energy_and_motion": "O 62%, Si 31%"}, {"frequency_cm-1": 620, "symmetry": "A2", "area_percent_of_strongest": "<1", "kinetic_energy_and_motion": "O 39%, Si 31%, Al 29%"}, {"frequency_cm-1": 675, "symmetry": "A1", "area_percent_of_strongest": "<1", "kinetic_energy_and_motion": "Al 45%, Si 35%, O 20%"}, {"frequency_cm-1": 677, "symmetry": "B1", "area_percent_of_strongest": "<1", "kinetic_energy_and_motion": "Al 40%, Si 38%, O 22%"}, {"frequency_cm-1": 680, "symmetry": "B2", "area_percent_of_strongest": "<1", "kinetic_energy_and_motion": "Al 42%, Si 31%, O 27%"}, {"frequency_cm-1": 685, "symmetry": "A1", "area_percent_of_strongest": "<1", "kinetic_energy_and_motion": "Al 45%, Si 30%, O 25%"}, {"frequency_cm-1": 690, "symmetry": "B2", "area_percent_of_strongest": "<1", "kinetic_energy_and_motion": "Al 44%, Si 29%, O 27%"}, {"frequency_cm-1": 698, "symmetry": "A2", "area_percent_of_strongest": "<1", "kinetic_energy_and_motion": "Al 45%, O 30%, Si 24%"}, {"frequency_cm-1": 707, "symmetry": "B1", "area_percent_of_strongest": "<1", "kinetic_energy_and_motion": "Al 44%, O 34%, Si 22%"}, {"frequency_cm-1": 731, "symmetry": "A1", "area_percent_of_strongest": 9, "kinetic_energy_and_motion": "Al 38%, O 31%, Si 31%"}, {"frequency_cm-1": 758, "symmetry": "A2", "area_percent_of_strongest": "<1", "kinetic_energy_and_motion": "Al 38%, O 35%, Si 27%"}, {"frequency_cm-1": 944, "symmetry": "A1", "area_percent_of_strongest": 2, "kinetic_energy_and_motion": "O 67%, Si 30%; stretches Si–O"}, {"frequency_cm-1": 944, "symmetry": "B2", "area_percent_of_strongest": "<1", "kinetic_energy_and_motion": "O 67%, Si 31%; stretches Si–O"}, {"frequency_cm-1": 944, "symmetry": "A2", "area_percent_of_strongest": "<1", "kinetic_energy_and_motion": "O 66%, Si 32%; stretches Si–O"}, {"frequency_cm-1": 945, "symmetry": "B1", "area_percent_of_strongest": 4, "kinetic_energy_and_motion": "O 66%, Si 32%; stretches Si–O"}, {"frequency_cm-1": 954, "symmetry": "A1", "area_percent_of_strongest": 14, "kinetic_energy_and_motion": "O 82%, Si 16%; stretches Si–O"}, {"frequency_cm-1": 965, "symmetry": "B2", "area_percent_of_strongest": 1, "kinetic_energy_and_motion": "O 76%, Si 20%; stretches Si–O"}, {"frequency_cm-1": 983, "symmetry": "A2", "area_percent_of_strongest": "<1", "kinetic_energy_and_motion": "O 77%, Si 18%; stretches Si–O"}, {"frequency_cm-1": 1005, "symmetry": "B1", "area_percent_of_strongest": "<1", "kinetic_energy_and_motion": "O 80%; stretches Si–O"}, {"frequency_cm-1": 1015, "symmetry": "A1", "area_percent_of_strongest": 3, "kinetic_energy_and_motion": "O 77%, Si 20%; stretches Si–O"}, {"frequency_cm-1": 1031, "symmetry": "B2", "area_percent_of_strongest": "<1", "kinetic_energy_and_motion": "O 83%; stretches Si–O"}, {"frequency_cm-1": 1032, "symmetry": "B1", "area_percent_of_strongest": "<1", "kinetic_energy_and_motion": "O 72%, Si 24%; stretches Si–O"}, {"frequency_cm-1": 1062, "symmetry": "A1", "area_percent_of_strongest": 6, "kinetic_energy_and_motion": "O 83%; stretches Si–O"}, {"frequency_cm-1": 1067, "symmetry": "A2", "area_percent_of_strongest": "<1", "kinetic_energy_and_motion": "O 82%; stretches Si–O"}, {"frequency_cm-1": 1103, "symmetry": "A2", "area_percent_of_strongest": "<1", "kinetic_energy_and_motion": "O 72%, Si 27%; stretches Si–O"}, {"frequency_cm-1": 1120, "symmetry": "B1", "area_percent_of_strongest": "<1", "kinetic_energy_and_motion": "O 78%, Si 19%; stretches Si–O"}, {"frequency_cm-1": 1131, "symmetry": "B2", "area_percent_of_strongest": "<1", "kinetic_energy_and_motion": "O 76%, Si 19%; stretches Si–O"}], "optical_modes_by_where_symmetry_allows_them": {"Raman": "21A2", "Raman and infrared": "20A1 + 20B1 + 20B2"}, "mean_electronic_permittivity": 2.39}, "structure": {"cell": {"a": 8.756, "b": 9.209, "c": 5.324}, "sites": [["Rb", "4a", 0.0011, 0.2065, 0], ["Al", "4a", 0.1875, 0.5832, 0.0196], ["Si", "4a", 0.1934, 0.416, 0.52], ["O", "4a", 0.0097, 0.415, 0.5184], ["O", "4a", 0.2423, 0.9595, 0.743], ["O", "4a", 0.2429, 0.0337, 0.2237], ["O", "4a", 0.2476, 0.7564, 0.1024]], "relaxed_in": "r²SCAN", "starting_structure": "a calculated one from the Materials Project"}, "ground_state": {"method": "r²SCAN", "program": "dft", "energy_above_hull_meV_per_atom": 0, "magnetic_order": "none"}, "notes_on_the_results": {"notes": ["Its lines under 50 cm⁻¹ aren't counted among the strongest, in the shares or in the efficiencies. They lie close to the laser's own line, and their areas go nearly as the inverse square of an unsure frequency. As calculated, and in percent of the strongest line above 50 cm⁻¹, those areas are under 1 at 29, under 1 at 49 and 4 at 50 cm⁻¹.", "The line at 383 cm⁻¹ is 66% as strong as the strongest, so the calculation's error could make them change places.", "A spectrum might not resolve the strongest and the line at 265.0 cm⁻¹. As one line, they would have an efficiency of 16.4 × 10⁻⁹ per cm and steradian, but only vibrations that symmetry makes equal count as one line here.", "In the vibration at 265 cm⁻¹, with the largest move of an atom taken as 0.1 Å, the first-order changes of length include +0.01 to +0.02 Å for Si–O (1.61 to 1.63 Å long), +0.01 to +0.03 Å for Al–O (1.73 to 1.76 Å long, and changing most at 1.74) and −0.07 to +0.09 Å for Rb–O (2.90 to 3.41 Å long, and changing most at 3.20).", "For the three strongest lines above 50 cm⁻¹, the sites with at least 15% of the kinetic energy are: O1 (36%), O2 (24%) and O4 (19%) in the A1 line at 265 cm⁻¹; O2 (29%), Al (25%) and O3 (21%) in the A1 line at 383 cm⁻¹; O4 (47%) and O3 (17%) in the B1 line at 265 cm⁻¹. An element's sites are numbered in the structure's order.", "Polar modes are given at their transverse frequencies, with only the Raman area that is scattered within about 15 cm⁻¹ of those. Their longitudinal and oblique waves scatter at other frequencies, up to 1170 cm⁻¹, and are left out of the lines, the total and the shares."]}, "run_times": {"this_property": ["r²SCAN DFPT Γ-point phonons, permittivity and Born charges with their ground state (28 atoms, 24 k-points, further k-points of its own for the field's response): 70 s on 16 vCPUs (AMD EPYC).", "r²SCAN DFPT Raman tensors and χ⁽²⁾ with their ground state (28 atoms, 12 k-points, 45-point k-mesh for the density and further k-points of its own for the field's response): 93 s on 16 vCPUs (Intel Xeon).", "Together these used 43 vCPU-minutes."]}}